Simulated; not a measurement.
{"formula": "K4(Se2)(SeH)2", "space_group": "C2/m", "property": "relaxed structure and formation energy", "method": {"name": "r²SCAN+rVV10", "program": "dft"}, "notes": ["A learned potential took the relaxation's first steps, and DFT finished it. No distortion of lower symmetry was looked for, except any that an order of spins or orbitals brings, so the crystal may be unstable against one.", "The hull is built from a list of measured and predicted phases of these elements, in the same method. Most of those were relaxed by a learned potential and then loosely by DFT, which in a few left the potential's cell as it was.", "The formation energy leaves out zero-point energy, which matters with so much hydrogen.", "A label such as K1 counts that element's sites, in the structure's order.", "The formation energy is relative to bcc K, H₂ molecules and trigonal Se.", "Our list of phases has no other structure of this formula, so none was compared.", "The gap in r²SCAN+rVV10 is typically 20 to 30% too narrow, by our tests."], "structure": {"cell": {"a": 11.316, "b": 4.781, "c": 11.101, "beta": 111.41}, "sites": [["K", "4i", 0.0842, 0, 0.3946], ["K", "4i", 0.3248, 0, 0.8769], ["H", "4i", 0.3113, 0, 0.2177], ["Se", "4i", 0.0441, 0, 0.9168], ["Se", "4i", 0.3638, 0, 0.3602]], "relaxed_in": "r²SCAN+rVV10", "before_relaxation": {"source": "a calculated one from the Alexandria database", "space_group": "C2/m", "cell": {"a": 11.445, "b": 4.873, "c": 11.519, "beta": 110.7}, "sites": [["K", "4i", 0.083, 0, 0.3888], ["K", "4i", 0.3258, 0, 0.883], ["H", "4i", 0.3172, 0, 0.2271], ["Se", "4i", 0.0417, 0, 0.9168], ["Se", "4i", 0.3674, 0, 0.3655]]}}, "values": {"formation_energy_eV_per_atom": -0.903, "energy_above_hull_meV_per_atom": 35, "cohesive_energy_eV_per_atom": 2.82, "band_gap_eV": 1.71, "gap_is_direct": false, "least_direct_gap_eV": 1.9, "density_g_per_cm3": 2.82, "volume_Å3_per_atom": 27.96, "magnetic_order": "none", "dimensions_of_bonding": 3, "is_polar": false, "nearest_neighbours_Å": {"H–Se": 1.47, "Se–Se": 2.4, "K–Se": 3.22}, "neighbours": {"K1": "6 Se at 3.22 to 3.51 Å and 1 K at 3.52 Å [distorted KSe₆ trigonal prism]", "K2": "7 Se (2 at 3.27, 3 at 3.36 and 2 at 3.62 Å)", "H": "1 Se at 1.47 Å, facing 2 Se at 3.52 Å (Se–H···Se 113°, beyond van der Waals contact)", "Se1": "1 Se at 2.40 Å and 6 K (1 at 3.22, 2 at 3.27 and 3 at 3.36 Å)", "Se2": "1 H at 1.47 Å and 7 K at 3.32 to 3.62 Å"}, "lowest_mixture_of_other_formulas": [{"formula": "KSeH", "space_group": "P2_1/m", "share_of_atoms": 0.6, "formation_energy_eV_per_atom": -0.824, "structure_is_by_analogy": true}, {"formula": "K2Se2", "space_group": "P-62m", "share_of_atoms": 0.4, "formation_energy_eV_per_atom": -1.11, "structure_is_from": "the Materials Project"}], "energy_above_that_mixture_meV_per_atom": 35}, "notes_on_the_results": {"notes": ["No moments survive from a start with parallel spins.", "The band gap is indirect, from the zone-boundary point k = (1, 0, 0) to a point near k = (0.23, 0, −0.41). The least direct gap lies at a point near k = (0.31, 0, −0.37). Here k is in the reciprocal axes of the conventional cell."], "on_the_method": {"known_error": "On compounds with a large volume per atom in our tests, it missed measured formation enthalpies by 0.06 eV per atom and volumes by 1.7% on average. Its competing phases and elements may have used any of our builds. Put on one zero, their energies agreed within 0.13 meV per atom in nine of ten, but about one magnetic run in fifty ended in another state."}}, "run_times": {"relaxation_and_ground_state": ["The learned potential PET-MAD, first guess at the structure, which DFT may not use (10 atoms): 13 s on 4 vCPUs (AMD EPYC).", "r²SCAN+rVV10 single point, 2 runs (10 atoms): 22 s (128 k-points) and 25 s (40 k-points, spin-polarised) on 4 vCPUs (Intel Xeon).", "r²SCAN+rVV10 relaxation (10 atoms, 40 k-points, 7 steps): 8 s on 16 vCPUs (AMD EPYC).", "r²SCAN+rVV10 single point with band energies (10 atoms, 40 k-points, bands at 87 k-points): 7 s on 16 vCPUs (Intel Xeon).", "r²SCAN+rVV10 single point with band energies, 2 runs (10 atoms, 40 k-points): 16 s (bands at 34 k-points) and 17 s (bands at 22 k-points) on 4 vCPUs (Intel Xeon).", "Together these used 10 vCPU-minutes."]}}